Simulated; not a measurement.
{"formula": "BaGeO3", "space_group": "P2_12_12_1", "property": "lattice thermal conductivity", "of": {"temperature_K": 600}, "method": {"name": "the phonons' Boltzmann equation with three-phonon, four-phonon and isotope scattering, and wave-like tunnelling between branches, on forces from r²SCAN", "program": "The DFT code, phono3py 4.13 and FourPhonon 1.3, with our own scripts for the force constants", "known_error": "In our tests near 300 K, some in PBEsol, crystals that were too anharmonic for this method or had imaginary modes came out at 0.3 to 4 times the measured value."}, "notes": ["The crystal is taken as perfectly ordered, and any mixing of its elements on one kind of site, as in a solid solution, would usually lower the conductivity, and greatly if their masses differ widely.", "Wavevectors q are in the reciprocal axes of the conventional cell.", "The remaining notes are on the crystal's structure and ground state.", "A real form can lie above another if it is made at high pressure or temperature. DFT can also misrank two forms, as r²SCAN puts rutile above anatase, and hcp Co above bcc.", "The gap in r²SCAN is typically 20 to 30% too narrow, by our tests."], "caution": "Some of these results are doubtful; see the notes after them.", "structure": {"cell": {"a": 4.625, "b": 5.733, "c": 12.88}, "sites": [["Ba", "4a", 0.2239, 0.1832, 0.3606], ["Ge", "4a", 0.1745, 0.8072, 0.5761], ["O", "4a", 0.2096, 0.2864, 0.9491], ["O", "4a", 0.2371, 0.1025, 0.5884], ["O", "4a", 0.2446, 0.6154, 0.6757]], "relaxed_in": "r²SCAN", "starting_structure": "a calculated one from the Materials Project"}, "values": {"conductivity_W_per_m_K": null}, "ground_state": {"method": "r²SCAN", "program": "dft", "energy_above_hull_meV_per_atom": 15, "magnetic_order": "none"}, "notes_on_the_results": {"notes": ["The conductivity isn't settled, since at 600 K the calculated widths of its phonons are on average 9.6% of their frequencies, and we trust this perturbation theory only up to 8%. Without four-phonon scattering, whose calculated rates are unsure once they are so high, the mean width would be 6.1%. The fitted force constants give no imaginary phonon.", "The solution itself came to 0.93 W/(m K), as a mean over directions. That and the figures below may be far off, and count as no values. In our tests, crystals that were too anharmonic mostly came out at 0.4 to 0.9 times their measured conductivities, but CuI at 4 times. The force constants were fitted to the forces in 70 randomly displaced supercells, with Born charges found by perturbation theory with r²SCAN.", "By direction, the solution came to 1.15 W/(m K) along a, 0.90 along b and 0.76 along c.", "The heat capacity is 2.25 MJ/(m³ K). In displacements as large as classical thermal motion's, the cubic forces are 24% of the harmonic ones. The strongest bonds set that figure, which says little of a loosely held atom. Over all the modes, most of which carry little heat, the phonons' widths are on average 9.6% of their frequencies, and would be 6.1% without four-phonon scattering. Four-phonon collisions make 24% of the scattering of those that carry the heat.", "Half of the heat is carried by phonons below 39 cm⁻¹, and nine tenths below 378, in a spectrum that reaches 838 and whose widest gap runs from 590 to 701. Half is carried by free paths of over 7.2 nm, in modes that hold 0.67% of the heat capacity. Half is carried by phonons that are faster than 2.0 km/s, and half by those that live longer than 2.9 ps. These medians follow whichever modes still carry the heat, so more scattering can raise them.", "By frequency, in steps of 100 cm⁻¹ from zero, the shares of the heat are 77, 5, 2, 7, 1 and 5%, with 3% above 600. By branch, counted from the lowest at each wavevector, the first 6 carry 25, 21, 11, 6, 8 and 2%, and the other 54 together 27%.", "These are the 8 modes with the largest shares of the heat on this mesh of 297 wavevectors, each with its number of equivalent wavevectors, its frequency, speed and lifetime, and their joint share: branch 2 at q = (0, 0, 1/3), ×2, 18 cm⁻¹, 1.9 km/s, 45 ps, 5.9%; branch 1 at q = (1/11, 0, 0), ×2, 15 cm⁻¹, 2.4 km/s, 36 ps, 5.0%; branch 3 at q = (0, 1/9, 0), ×2, 28 cm⁻¹, 4.2 km/s, 8.9 ps, 3.6%; branch 1 at q = (0, 0, 1/3), ×2, 16 cm⁻¹, 1.8 km/s, 24 ps, 2.8%; branch 3 at q = (1/11, 0, 0), ×2, 29 cm⁻¹, 4.4 km/s, 6.2 ps, 2.8%; branch 5 at q = (1/11, 1/9, 1/3), ×8, 50 cm⁻¹, 3.4 km/s, 2.2 ps, 2.2%; branch 2 at q = (1/11, 1/9, 0), ×4, 21 cm⁻¹, 2.0 km/s, 13 ps, 2.2%; branch 1 at q = (0, 1/9, 0), ×2, 13 cm⁻¹, 2.0 km/s, 22 ps, 2.1%. The modes nearest Γ also stand for the longer waves that the mesh misses, so their shares, and those of the lowest frequencies, depend on the mesh. The four-phonon rates are sampled at random, so the lifetime and share of a mode that is scattered mostly that way can be far off.", "It would be 23% higher without four-phonon scattering, the same with one isotope of each element, and the same by relaxation times, which treat every collision as resisting the flow. Tunnelling between modes gives 41% of it, or 0.38 W/(m K), which is left out of the shares of the heat above. Tunnelling isn't calculated again for any figure in grains, with one isotope or without four-phonon scattering. Our own correction for the longest sound waves, which phono3py's mesh samples poorly, gives 10% of the conductivity. In grains of 100 nm, whose walls scatter every phonon, it is 0.85 W/(m K), or 91% as much.", "At 600 K its phonons are strongly damped. Heat then also shifts their frequencies, which is left out, and can change the value by a third or more.", "A separate calculation of its harmonic spectrum, by frozen waves, found no imaginary mode at its own wavevectors.", "The remaining notes are on the crystal's structure and ground state.", "The crystal lies 15 meV per atom above another structure of this formula, one from OQMD in space group C2/c."]}, "run_times": {"this_property": ["Drawing of randomly displaced supercells: 2 s on 4 vCPUs (AMD EPYC).", "r²SCAN single point, 52 runs: from 10 s (80 atoms, 3 k-points) to 44 s (100 atoms, 2 k-points) on 16 vCPUs, summing to 17 min.", "r²SCAN single point, 22 runs: from 16 s (60 atoms, 3 k-points) to 59 s (80 atoms, 2 k-points) on 4 vCPUs, summing to 15 min.", "r²SCAN DFPT permittivity and Born charges with their ground state (20 atoms, 24 k-points, 6×6×6 k-mesh for the field's response in a reduced basis): 5.8 min on 16 vCPUs (AMD EPYC).", "phono3py and FourPhonon, phonon Boltzmann transport with three-phonon scattering and randomly sampled four-phonon processes, after a fit of force constants to given forces (20 atoms, 297 three-phonon q-points): 6.2 min on 16 vCPUs (AMD EPYC).", "Together these used 8.8 vCPU-hours."]}}